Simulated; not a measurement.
{"formula": "LiInSnCl6", "space_group": "P-31c", "property": "orbital make-up of the electronic states", "method": {"name": "r²SCAN+rVV10, with Löwdin's projections of the states", "program": "our DFT code", "known_error": "In our tests on 61 crystals, our DFT code and VASP agreed within 0.05 eV on a centre and 1 point on a share nine times in ten, but another choice of orbitals often changes a share by 10 to 60% of itself, and typically moves a centre by 0.1 eV, or by 0.3 for an early metal's d and 0.7 for a metal's p."}, "notes": ["Our DFT code projects the states on free atoms' orbitals, made orthogonal by Löwdin's method, and our own script averages over energy, so counts and shares are approximate.", "A shell's centre is the mean energy of the middle 80% of its filled states, over all its element's atoms, and its marks are the means around their 10% and 90% points. Its count includes its share of the bonds, so a formally empty shell has one too.", "Energies are from the valence-band top, and states are counted down to −17 eV. A shell may have gaps between its marks, so its centre is a mean and needn't be a level. Weight in a distant band can pull a mark far out, and the centre too.", "The shares of the highest filled and the lowest empty state are means over any states that are degenerate with them. Those within 0.3 eV can differ, since a flatter band nearby can outweigh that state.", "The rest of the states lies in shells that aren't named, such as most elements' outer s, or in no orbital, as between the atoms. Most metals' empty p shells aren't projected on, so their neighbours' counts and shares take in part of that weight.", "These states are calculated without spin–orbit coupling, which would split In 5p and Sn 5p.", "The remaining notes are on the crystal's structure and ground state.", "The gap of a halide in r²SCAN+rVV10 is typically 25 to 35% too narrow, by our tests."], "structure": {"cell": {"a": 6.501, "c": 12.195}, "sites": [["Li", "2c", "1/3", "2/3", 0.25], ["In", "2d", "2/3", "1/3", 0.25], ["Sn", "2b", 0, 0, 0], ["Cl", "12i", 0.0014, 0.3601, 0.6323]], "relaxed_in": "r²SCAN+rVV10", "starting_structure": "a calculated one from the Alexandria database"}, "values": {"filled_shells": {"In 5s": {"electrons_per_atom": 0.8, "centre_eV": -7.18, "lower_mark_eV": -15.3, "upper_mark_eV": -4.9}, "In 5p": {"electrons_per_atom": 1.4, "centre_eV": null, "lower_mark_eV": null, "upper_mark_eV": -3.0}, "Sn 5s": {"electrons_per_atom": 1.9, "centre_eV": -4.53, "lower_mark_eV": -7.2, "upper_mark_eV": -0.3}, "Sn 5p": {"electrons_per_atom": 1.2, "centre_eV": null, "lower_mark_eV": null, "upper_mark_eV": -2.5}, "Cl 3p": {"electrons_per_atom": 5.5, "centre_eV": -2.56, "lower_mark_eV": -4.5, "upper_mark_eV": -1.4}}, "shares_within_0.3_eV_of_the_valence_band_top_percent": {"Cl 3p": 65, "Sn 5s": 31, "In 5p": 1, "the rest": 2}, "shares_within_0.3_eV_of_the_conduction_band_bottom_percent": {"In 5s": 38, "Cl 3p": 26, "Sn 5p": 24, "the rest": 11}, "shares_of_the_highest_filled_state_percent": {"Cl 3p": 65, "Sn 5s": 33, "the rest": 1}, "shares_of_the_lowest_empty_state_percent": {"In 5s": 36, "Sn 5p": 29, "Cl 3p": 24, "the rest": 11}}, "ground_state": {"method": "r²SCAN+rVV10", "program": "our DFT code", "energy_above_hull_meV_per_atom": 23, "magnetic_order": "none"}, "notes_on_the_results": {"notes": ["Part of In 5p lies far down, among the s bands, which pull its lower mark down to −15.0 eV, and can pull its centre too, which comes out at −8.15 eV, so neither is given as a value.", "Part of Sn 5p lies far down, among the s bands, which pull its lower mark down to −14.9 eV, and can pull its centre too, which comes out at −4.96 eV, so neither is given as a value."]}, "run_times": {"this_property": ["Our DFT code, r²SCAN+rVV10 single point with density of states (18 atoms, 75 k-points, 500-point k-mesh for the density of states): 32 s on 16 vCPUs (Intel Xeon)."]}}